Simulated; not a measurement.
{"formula": "MnHf5N6", "space_group": "C2/m", "property": "band gap", "method": {"name": "HSE06, without phonons or spin–orbit coupling", "program": "dft", "known_error": "In our tests HSE06 left no gap in two magnets that are measured to have one of about 1 eV or more."}, "notes": ["The calculation keeps the crystal's symmetry, so it could miss a gap that needs orbitals or charges to order, or atoms to pair.", "The remaining notes are on the crystal's structure and ground state.", "r²SCAN can give a metal moments that are too large, or that the real one lacks, and can choose the wrong order."], "values": {"band_gap_eV": 0.0}, "structure": {"cell": {"a": 5.527, "b": 9.577, "c": 5.524, "beta": 109.48}, "sites": [["Mn", "2a", 0, 0, 0], ["Hf", "2d", 0, 0.5, 0.5], ["Hf", "4g", 0, 0.3342, 0], ["Hf", "4h", 0, 0.1614, 0.5], ["N", "4i", 0.2531, 0, 0.7518], ["N", "8j", 0.2464, 0.3311, 0.745]], "relaxed_in": "r²SCAN", "starting_structure": "a calculated one from the Alexandria database"}, "ground_state": {"method": "r²SCAN", "program": "dft", "energy_above_hull_meV_per_atom": 30, "band_gap_eV": 0.0, "band_gap_with_spin_orbit_eV": 0.0, "magnetic_order": "antiferromagnetic"}, "run_times": {"this_property": ["HSE06 single point with band energies, 2 runs (48 atoms, 9 k-points, bands at 10 k-points, spin-polarised): 17 to 20 min each on 32 vCPUs (AMD EPYC).", "PBEsol+U single point, 2 runs (48 atoms, 9 k-points, spin-polarised): 49 to 97 s each on 4 vCPUs (Intel Xeon).", "PBEsol+U search for the lowest filling of the orbitals (48 atoms, 9 k-points, spin-polarised, light settings): 98 s on 4 vCPUs (Intel Xeon).", "Together these used 20 vCPU-hours."]}}